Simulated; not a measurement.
{"material": "amorphous SiO₂/largely crystalline HfO₂ with an oxide layer of 75% Li and 25% Pr", "family": "dipole layers between amorphous silica and largely crystalline hafnia", "design": {"dopant": "Pr", "codopant": "Li", "share": 75}, "added_cations_1e14_per_cm2": {"Li": 5.44, "Pr": 1.81}, "method": "Learned potentials made this structure. NEP89 quenched the two films, and PET-MAD relaxed them, and then, with every mass set to 25 u, melted the middle of the stack at 5000 K, held it at 3200 K for 4.5 ps, cooled it to 1400 K in 9 ps and then to 100 K, and relaxed it. r²SCAN in our DFT code at 500 eV (PAW, Γ point, dipole correction) then relaxed it for up to 12 steps, towards 0.12 eV/Å. Atoms tagged 0 stayed where the potentials put them, and those tagged 2 moved as one body. The undoped stacks' and crystalline oxides' values were calculated beforehand in our DFT code, with the same PAW files. A threshold shift is the vacuum step of a blank, which is the same stack with a layer of HfO₂, less this stack's. The learned potential is poor for open 4f shells, so it melted La in place of Pr, and only the DFT relaxation tells the two apart. There Pr is trivalent, with its 4f electrons held in the core, so their levels are left out of the gap.", "check_against_measurements": "This method missed its check: for six elements, differences between mean shifts were 0.32 V off, where 0.25 was allowed and predicting no change gives 0.44. That supports a large change's direction, and not its size. The other quantities are unchecked. No measured shift was compared for Li. No measured shift was compared for Pr.", "limits": "There is no silicon channel, gate metal or fixed charge, and the layer was put at the interface by hand. The potentials have no explicit long-range electrostatics. PET-MAD's energies favour large dipoles more than r²SCAN's do, so it probably exaggerates differences between layers. The slab's free faces can set its gap. The melt's height is fixed by an assumed volume for each oxide, which the added thickness mostly repeats.", "note": "This is one small glass. Its step scatters from glass to glass by 0.6 to 1.2 V, depending on the layer, so only the mean of many is a prediction. A state's shares are as our DFT code divides it among the atoms, and another division would give other shares.", "caution": "Some of these results are doubtful; see the notes after them.", "zero_of_the_shifts": "The blank only adds HfO₂ to HfO₂, which should shift nothing, yet its vacuum step lies 0.26 ± 0.05 V from that of the stack with no layer, for an unknown cause. So the zero of these shifts is unsure by about that much, and those from the blank were mostly more negative than the measured ones.", "threshold_shift_of_all_cells_V": {"mean": -0.906, "standard_error": 0.068, "cells": 128, "mean_from_the_stack_with_no_layer": -0.641}, "r2SCAN": {"vacuum_step_hafnia_less_silica_eV": 0.752, "slab_gap_eV": 3.414, "highest_filled_state_shares": {"O": 0.95, "Si": 0.0, "Hf": 0.04, "Li": 0.0, "Pr": 0.0}, "lowest_empty_state_shares": {"O": 0.65, "Si": 0.28, "Hf": 0.03, "Li": 0.02, "Pr": 0.01}, "threshold_shift_V": -2.301, "largest_force_left_eV_per_angstrom": 0.098, "dopants": {"Li": {"effective_coordination_number": 3.17, "oxygen_bond_angstrom": 1.994, "share_of_its_oxygens_on_Si": 0.42, "share_of_its_oxygens_on_Hf": 0.74}, "Pr": {"effective_coordination_number": 5.84, "oxygen_bond_angstrom": 2.444, "share_of_its_oxygens_on_Si": 0.6, "share_of_its_oxygens_on_Hf": 0.7}}, "Si_O_Si_bridges": 40, "oxygens_on_one_Si": 16, "O_O_bonds": 0}, "structure_from_the_learned_potentials": {"cell_angstrom": [10.5, 10.5, 28.0], "elements": "O O Si O O O O O O O Si O O O Si Si O O Si Si O O Si Si O O Si O Si Si O Si Si Si Si Si O Si Si O Si O Si O O O O O Si O O O O O O Si O O O O O O O Si O O Si O O O O O Hf O O Hf O O O O O Hf Hf Hf O Hf O O O O Hf O O O Hf O O Hf Hf O O O O O O O Hf O O O Hf Hf Hf O O O O O O O O Hf O O O Hf Hf Hf O Hf O Hf O O Hf O O O O Hf Hf Hf O O Li Pr O O O Li O Pr Li Li Li O O Li", "tags": "01011101001011010000100101111100011100000000010100001111011111011111100021121221221111222221221111221121121221112112212122112112122221121122122111111111111111", "positions_angstrom": [[8.918, 8.432, 8.334], [1.17, 8.316, 12.346], [9.775, 1.052, 7.101], [7.997, 10.093, 10.123], [4.899, 1.492, 15.119], [5.662, 0.393, 11.027], [4.837, 8.443, 7.932], [0.381, 2.598, 18.455], [6.283, 1.078, 8.548], [0.777, 1.049, 6.514], [4.486, 9.735, 11.285], [5.702, 6.305, 5.504], [9.781, 7.974, 10.663], [4.504, 6.471, 9.86], [7.134, 6.383, 6.376], [0.483, 8.97, 13.731], [3.78, 4.45, 5.249], [2.109, 9.531, 5.389], [1.842, 8.138, 6.23], [5.511, 2.351, 7.903], [3.655, 10.389, 12.502], [2.535, 3.349, 7.203], [4.111, 5.93, 5.9], [8.002, 3.745, 10.373], [6.579, 3.515, 7.68], [6.67, 4.147, 17.616], [0.597, 0.974, 9.865], [3.075, 5.623, 11.82], [7.735, 4.323, 16.393], [8.426, 8.54, 9.852], [4.159, 5.885, 7.524], [8.142, 3.76, 7.402], [2.794, 3.078, 8.772], [10.358, 3.017, 12.106], [2.923, 5.941, 10.239], [2.887, 5.005, 15.832], [8.94, 2.442, 6.801], [2.239, 0.499, 6.087], [9.228, 8.556, 6.744], [8.087, 7.658, 5.974], [5.133, 6.892, 8.367], [8.111, 5.044, 6.377], [3.501, 2.99, 5.938], [4.367, 2.756, 8.972], [4.866, 2.257, 6.428], [0.03, 1.691, 11.188], [2.849, 6.98, 5.581], [6.787, 4.705, 10.773], [3.508, 9.333, 8.262], [3.264, 0.193, 7.368], [6.653, 6.576, 7.919], [2.259, 8.384, 7.799], [7.247, 7.59, 10.307], [1.822, 7.169, 10.134], [9.85, 2.701, 13.575], [0.871, 8.384, 10.758], [0.204, 7.961, 6.287], [2.516, 4.551, 9.506], [7.56, 2.184, 10.531], [2.483, 5.111, 14.215], [4.278, 4.132, 15.898], [3.666, 9.65, 9.846], [8.663, 4.085, 8.913], [6.907, 0.784, 10.041], [0.989, 9.896, 10.142], [9.286, 4.042, 11.37], [2.668, 4.328, 12.791], [1.868, 1.899, 9.381], [5.364, 5.949, 13.362], [9.102, 10.183, 6.492], [2.8, 1.732, 5.156], [9.939, 0.973, 8.721], [10.335, 8.046, 22.417], [6.185, 8.021, 17.582], [3.923, 1.839, 17.884], [6.834, 2.798, 22.42], [8.193, 7.933, 18.983], [1.587, 4.091, 22.792], [3.334, 1.323, 21.03], [6.586, 0.466, 17.017], [10.333, 9.298, 20.834], [3.334, 2.797, 22.418], [6.068, 10.291, 15.238], [10.091, 7.368, 19.005], [3.748, 3.18, 12.903], [6.224, 6.432, 11.645], [8.585, 1.652, 22.844], [3.334, 6.574, 21.032], [6.836, 6.573, 21.032], [8.583, 9.341, 22.792], [8.585, 5.461, 21.319], [6.579, 8.445, 14.496], [10.335, 6.575, 21.028], [1.583, 1.65, 22.842], [8.796, 1.91, 15.023], [1.33, 5.739, 19.226], [3.092, 8.338, 18.106], [0.219, 4.47, 18.002], [3.335, 8.047, 22.419], [5.084, 1.651, 22.843], [5.161, 10.348, 19.221], [9.785, 0.915, 16.353], [10.334, 1.324, 21.031], [7.638, 5.938, 16.104], [5.142, 5.882, 19.191], [5.085, 6.901, 22.844], [1.596, 8.174, 16.784], [6.834, 9.296, 20.835], [10.334, 4.048, 20.837], [5.004, 8.274, 11.77], [6.872, 6.295, 18.45], [6.936, 9.619, 18.641], [6.836, 8.046, 22.419], [1.743, 4.301, 16.681], [7.563, 0.649, 14.238], [5.08, 4.092, 22.792], [8.581, 4.093, 22.794], [0.206, 6.691, 17.165], [6.835, 1.324, 21.032], [4.234, 9.358, 15.312], [8.587, 6.9, 22.844], [5.084, 0.21, 21.319], [8.612, 0.233, 19.111], [1.652, 0.419, 19.286], [3.334, 4.047, 20.834], [10.383, 0.672, 18.21], [5.289, 2.6, 16.738], [1.583, 0.211, 21.316], [1.24, 3.848, 12.191], [5.084, 5.461, 21.32], [5.084, 9.341, 22.792], [8.583, 0.212, 21.319], [6.834, 4.046, 20.836], [8.89, 5.538, 18.98], [3.284, 10.341, 18.431], [1.582, 9.342, 22.79], [0.203, 9.035, 18.026], [7.953, 6.418, 12.711], [3.334, 9.296, 20.835], [10.334, 2.797, 22.42], [7.988, 7.188, 14.489], [1.584, 5.461, 21.32], [1.583, 6.901, 22.844], [7.126, 3.245, 15.309], [4.483, 7.811, 16.928], [2.61, 0.61, 14.698], [9.637, 8.209, 14.192], [9.258, 3.831, 16.514], [3.143, 6.588, 16.157], [3.327, 6.626, 19.097], [1.658, 8.48, 14.773], [3.82, 7.604, 13.828], [3.021, 2.774, 19.37], [5.157, 4.118, 14.043], [9.315, 6.126, 11.504], [2.057, 10.341, 16.765], [0.534, 0.049, 13.707], [4.524, 1.686, 12.205]]}, "structure_after_r2SCAN": {"cell_angstrom": [10.5, 10.5, 28.0], "elements": "O O Si O O O O O O O Si O O O Si Si O O Si Si O O Si Si O O Si O Si Si O Si Si Si Si Si O Si Si O Si O Si O O O O O Si O O O O O O Si O O O O O O O Si O O Si O O O O O Hf O O Hf O O O O O Hf Hf Hf O Hf O O O O Hf O O O Hf O O Hf Hf O O O O O O O Hf O O O Hf Hf Hf O O O O O O O O Hf O O O Hf Hf Hf O Hf O Hf O O Hf O O O O Hf Hf Hf O O Li Pr O O O Li O Pr Li Li Li O O Li", "tags": "01011101001011010000100101111100011100000000010100001111011111011111100021121221221111222221221111221121121221112112212122112112122221121122122111111111111111", "positions_angstrom": [[8.918, 8.432, 8.334], [1.215, 8.348, 12.323], [9.775, 1.052, 7.101], [8.028, 10.138, 10.099], [4.904, 1.658, 15.085], [5.689, 0.409, 11.027], [4.837, 8.443, 7.932], [0.35, 2.908, 18.404], [6.283, 1.078, 8.548], [0.777, 1.049, 6.514], [4.495, 9.778, 11.278], [5.702, 6.305, 5.504], [9.784, 8.014, 10.663], [4.49, 6.483, 9.841], [7.134, 6.383, 6.376], [0.546, 9.138, 13.653], [3.78, 4.45, 5.249], [2.109, 9.531, 5.389], [1.842, 8.138, 6.23], [5.511, 2.351, 7.903], [3.689, 10.425, 12.51], [2.535, 3.349, 7.203], [4.111, 5.93, 5.9], [7.994, 3.795, 10.384], [6.579, 3.515, 7.68], [6.601, 4.396, 17.583], [0.589, 1.004, 9.875], [3.098, 5.644, 11.796], [7.644, 4.593, 16.358], [8.427, 8.57, 9.856], [4.159, 5.885, 7.524], [8.142, 3.76, 7.402], [2.794, 3.078, 8.772], [10.354, 3.083, 12.109], [2.918, 5.951, 10.228], [2.864, 5.223, 15.819], [8.94, 2.442, 6.801], [2.239, 0.499, 6.087], [9.228, 8.556, 6.744], [8.087, 7.658, 5.974], [5.133, 6.892, 8.367], [8.111, 5.044, 6.377], [3.501, 2.99, 5.938], [4.367, 2.756, 8.972], [4.866, 2.257, 6.428], [0.015, 1.773, 11.162], [2.849, 6.98, 5.581], [6.789, 4.765, 10.787], [3.508, 9.333, 8.262], [3.264, 0.193, 7.368], [6.653, 6.576, 7.919], [2.259, 8.384, 7.799], [7.222, 7.648, 10.284], [1.815, 7.182, 10.112], [9.819, 2.794, 13.572], [0.88, 8.407, 10.745], [0.204, 7.961, 6.287], [2.513, 4.555, 9.49], [7.544, 2.232, 10.525], [2.456, 5.285, 14.191], [4.21, 4.3, 15.898], [3.668, 9.683, 9.836], [8.663, 4.085, 8.913], [6.923, 0.815, 10.045], [0.988, 9.93, 10.145], [9.278, 4.104, 11.368], [2.653, 4.414, 12.822], [1.869, 1.897, 9.364], [5.357, 6.053, 13.383], [9.102, 10.183, 6.492], [2.8, 1.732, 5.156], [9.939, 0.973, 8.721], [10.308, 8.411, 22.373], [6.237, 8.421, 17.439], [3.88, 2.076, 17.853], [6.807, 3.163, 22.376], [8.17, 8.27, 18.957], [1.56, 4.456, 22.747], [3.307, 1.688, 20.986], [6.567, 0.861, 17.02], [10.306, 9.662, 20.79], [3.307, 3.162, 22.374], [6.079, 10.483, 15.291], [10.075, 7.698, 18.961], [3.696, 3.232, 12.984], [6.23, 6.498, 11.689], [8.558, 2.017, 22.8], [3.307, 6.939, 20.988], [6.808, 6.938, 20.987], [8.556, 9.706, 22.748], [8.558, 5.826, 21.275], [6.623, 8.678, 14.391], [10.308, 6.94, 20.984], [1.556, 2.015, 22.798], [8.722, 2.188, 15.07], [1.269, 6.095, 19.168], [3.081, 8.57, 18.089], [0.141, 4.778, 17.995], [3.308, 8.412, 22.375], [5.057, 2.016, 22.799], [5.139, 10.663, 19.184], [9.756, 1.162, 16.335], [10.307, 1.689, 20.987], [7.594, 6.22, 16.103], [5.145, 6.296, 19.113], [5.058, 7.266, 22.8], [1.6, 8.439, 16.758], [6.806, 9.661, 20.791], [10.306, 4.413, 20.793], [4.988, 8.306, 11.742], [6.876, 6.652, 18.37], [6.924, 9.959, 18.638], [6.809, 8.411, 22.374], [1.666, 4.623, 16.669], [7.523, 0.896, 14.276], [5.053, 4.456, 22.748], [8.554, 4.458, 22.75], [0.134, 7.022, 17.097], [6.808, 1.689, 20.988], [4.266, 9.512, 15.305], [8.56, 7.265, 22.8], [5.057, 0.575, 21.275], [8.579, 0.584, 19.074], [1.638, 0.764, 19.241], [3.307, 4.412, 20.79], [10.356, 0.976, 18.2], [5.281, 2.777, 16.748], [1.556, 0.576, 21.272], [1.224, 3.929, 12.212], [5.057, 5.826, 21.275], [5.057, 9.706, 22.748], [8.556, 0.577, 21.275], [6.807, 4.411, 20.792], [8.852, 5.859, 18.926], [3.258, 10.576, 18.442], [1.555, 9.706, 22.746], [0.228, 9.35, 18.012], [7.96, 6.557, 12.736], [3.308, 9.66, 20.79], [10.308, 3.162, 22.376], [8.02, 7.431, 14.472], [1.556, 5.826, 21.275], [1.556, 7.266, 22.8], [7.04, 3.559, 15.227], [4.486, 8.059, 16.914], [2.666, 0.735, 14.643], [9.67, 8.43, 14.112], [9.166, 4.075, 16.484], [3.173, 6.812, 16.091], [3.3, 6.909, 19.062], [1.699, 8.694, 14.731], [3.818, 7.765, 13.831], [2.923, 3.028, 19.339], [5.199, 4.251, 14.134], [9.369, 6.17, 11.607], [2.087, 10.557, 16.73], [0.651, 0.203, 13.521], [4.651, 1.744, 12.421]]}, "notes_on_the_results": {"known_limit": "Where our DFT code holds a lanthanide's 4f shell in the core, it uses pslibrary's PAW files with an added f projector. That projector was set by agreement with VASP, so a repeat in VASP isn't wholly independent. "}, "run_times": ["melt and quench of 2 cells with the learned potential PET-MAD, 64 runs (158 atoms): 2,025 to 6,160 s each on 4 vCPUs (AMD EPYC, Intel Xeon).", "r²SCAN relaxation in our DFT code, 128 runs (158 atoms): 114 to 981 s each on 16 vCPUs (AMD EPYC, Intel Xeon).", "HSE06 single point in our DFT code, 4 runs (158 atoms): 711 to 928 s each on 16 vCPUs (Intel Xeon)."]}